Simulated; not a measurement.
{"formula": "Ba4Cu3Ge20", "space_group": "Pm-3n", "property": "sound speeds, the Debye temperature, and rough estimates of the thermal conductivity", "method": {"name": "Christoffel's equation for sound, starting from the crystal as relaxed in BLYP", "program": "dft", "run_in": "BLYP", "by_quantity": ["Debye temperature, longitudinal speed of sound, transverse speed of sound: BLYP, from the elastic constants"], "in_general": "The elastic constants, from strained cells in the ground state's own method, give the speeds and the Debye temperature. Cahill's model gives the conductivity of a glass, and Slack's formula a rough one for the crystal, with no scattering calculated and the anharmonicity guessed from Poisson's ratio. In our test on 51 measured crystals, with r²SCAN's elastic constants, Slack's was typically off by a factor of 2.6, either way. The ground state's own program gives the stresses. Our own scripts fit the elastic constants to them, and apply the published formulas."}, "caution": "Some of these results are doubtful; see the notes after them.", "values": {"longitudinal_sound_speed_of_a_polycrystal_in_km/s": 3.62, "shear_sound_speed_of_a_polycrystal_in_km/s": 1.9, "Debye_mean_of_the_sound_speeds_in_km/s": 2.12, "highest_sound_speed_in_any_direction_in_km/s": 3.72, "lowest_sound_speed_in_any_direction_in_km/s": 1.72, "acoustic_impedance_of_a_polycrystal_in_MRayl": 19.4, "Debye_temperature_from_the_elastic_constants_in_K": 216, "least_lattice_thermal_conductivity_at_300_K_by_Cahill's_model_in_W/(m_K)": 0.46, "lattice_thermal_conductivity_at_300_K_by_Slack's_formula_in_W/(m_K)": null}, "structure": {"cell": {"a": 11.068}, "sites": [["Ba", "2a", 0, 0, 0], ["Ba", "6c", 0.25, 0, 0.5], ["Cu", "6d", 0.25, 0.5, 0], ["Ge", "16i", 0.183, 0.183, 0.183], ["Ge", "24k", 0, 0.1192, 0.3172]], "relaxed_in": "BLYP", "starting_structure": "a measured one from the Crystallography Open Database"}, "notes_on_the_results": {"notes": ["Sound, from the elastic constants by the DFT code's BLYP: in a polycrystal 3.62 km/s lengthwise and 1.90 in shear, from a bulk modulus of 44.5 GPa, a shear modulus of 19.4 GPa and a density of 5.37 g/cm³. Its acoustic impedance is 19.4 MRayl.", "The three waves' speeds in km/s are 3.49, 2.04 and 2.04 along a. Over all directions they range from 1.72 to 3.72.", "Debye temperature: 216 K, from a mean speed of 2.12 km/s, which is over the single crystal's directions and weights the slowest waves most.", "Cahill's model gives 0.46 W/(m K) at 300 K for the conductivity that its lattice would have as a glass, which is roughly the least that it could have.", "In BLYP it is a metal, whose electrons carry and scatter heat, so Slack's estimate is left out.", "A strain moves atoms by up to 0.19 Å, so a constant may depend on the strain's size."]}, "run_times": {"this_calculation": ["BLYP relaxation in a fixed cell for the elastic constants, 7 runs (54 atoms, 6×6×6 k-mesh): from 2.6 min (3 steps) to 61 min (7 steps) on 16 vCPUs, summing to 3.3 h.", "BLYP single point for the elastic constants (54 atoms, 6×6×6 k-mesh): 78 s on 16 vCPUs (AMD EPYC).", "Together these used 53 vCPU-hours."]}}